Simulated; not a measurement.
{"formula": "FeNb4C2S4", "space_group": "P2/m", "property": "Bader charges", "method": {"name": "r²SCAN, with Bader's analysis of the density", "program": "our DFT code", "known_error": "In our tests on over 100 crystals, our DFT code's and VASP's mean charges of an element differed by 0.01 e in the median, and by about 0.3 e at most, in perchlorates, where our DFT code's match a calculation with all the electrons."}, "notes": ["Sites are numbered by element in the order of the structure's list, and are given only where an element's atoms differ by 0.05 e or more.", "A Bader charge is not an oxidation state: in a salt it's usually smaller, and in an alloy it also counts how the atoms share the space.", "Our own script averages the atoms' charges, and gives any maximum of the density on a bond between two like atoms of a non-metal or metalloid to those atoms.", "Electrons between the atoms, as in an electride, count as an atom's unless the density has a maximum there.", "The remaining notes are on the crystal's structure and ground state.", "r²SCAN can give a metal moments that are too large, or that the real one lacks, and can choose the wrong order.", "r²SCAN puts the magnetic metals Cr, Fe and Co too low in energy beside many of their compounds, so this crystal's energy above the hull may be too high."], "values": {"mean_charges_e": {"Fe": 1.08, "Nb": 1.72, "C": -1.9, "S": -1.03}, "charges_of_unlike_sites_e": {"S1": -0.99, "S2": -1.07}, "mean_basin_volumes_Å3": {"Fe": 10.3, "Nb": 11.7, "C": 11.9, "S": 20.9}}, "structure": {"cell": {"a": 5.755, "b": 3.317, "c": 8.817, "beta": 101.89}, "sites": [["Fe", "1a", 0, 0, 0], ["Nb", "2m", 0.1199, 0, 0.3688], ["Nb", "2n", 0.3715, 0.5, 0.6326], ["C", "1f", 0, 0.5, 0.5], ["C", "1g", 0.5, 0, 0.5], ["S", "2m", 0.271, 0, 0.8251], ["S", "2n", 0.2314, 0.5, 0.1729]], "relaxed_in": "r²SCAN", "starting_structure": "a calculated one from the Materials Project"}, "ground_state": {"method": "r²SCAN", "program": "our DFT code", "energy_above_hull_meV_per_atom": 18, "magnetic_order": "antiferromagnetic"}, "run_times": {"this_property": ["Our DFT code, r²SCAN single point with Bader charges (22 atoms, 300 k-points, spin-polarised): 2.5 min on 16 vCPUs (AMD EPYC)."]}}